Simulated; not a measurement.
{"formula": "Ga2Se2S", "space_group": "Cc", "property": "lattice thermal conductivity", "of": {"temperature_K": 600}, "method": {"name": "the phonons' Boltzmann equation with three-phonon, four-phonon and isotope scattering, and wave-like tunnelling between branches, on forces from r²SCAN", "program": "The DFT code, phono3py 4.13 and FourPhonon 1.3, with our own scripts for the force constants", "known_error": "In our test of r²SCAN near 300 K on 44 crystals that are bonded in three dimensions, it lay typically 13% above single crystals' measured values and 50% above polycrystals', and one in ten was off by a factor of 2."}, "notes": ["Se and S are ordered here on sites with like surroundings, over which a real sample may mix them at random. The conductivity is the ordered model's. Scattering by disorder is left out, so the disordered alloy's may be several times lower, above all where it mixes unlike masses.", "The conductivity is a mean over directions, for the perfect lattice as it is at 0 K, whether or not that survives to this temperature.", "The force constants were fitted to the forces in 142 randomly displaced supercells, with Born charges found by perturbation theory with r²SCAN.", "The strongest bonds set the cubic forces' share, which says little of a loosely held atom.", "The carriers' medians are weighted by the heat that each mode carries, and that of the free path needn't be the product of the other two. These medians follow whichever modes still carry the heat, so more scattering can raise them.", "Branches are counted from the lowest at each wavevector.", "The phonons' mesh has 990 wavevectors, and a listed mode's share of the heat is that of all its equivalent wavevectors together. The modes nearest Γ also stand for the longer waves that the mesh misses, so their shares, and those of the lowest frequencies, depend on the mesh. The four-phonon rates are sampled at random, so the lifetime and share of a mode that is scattered mostly that way can be far off.", "Tunnelling between branches is in the conductivity, and is left out of the shares of the heat and of the medians.", "An element's sites are numbered in the order in which the structure lists them.", "Wavevectors q are in the reciprocal axes of the conventional cell.", "The remaining notes are on the crystal's structure and ground state.", "The gap in r²SCAN is typically 20 to 30% too narrow, by our tests."], "values": {"conductivity_W_per_m_K": 1.8, "conductivity_by_axis_W_per_m_K": {"a": 1.7, "b": 1.5, "c": 2.4}, "principal_conductivities_W_per_m_K": [1.5, 1.6, 2.4], "isotopically_pure_conductivity_W_per_m_K": 1.8, "conductivity_in_100_nm_grains_W_per_m_K": 1.2, "conductivity_by_axis_within_one_100_nm_grain_W_per_m_K": {"a": 1.1, "b": 0.97, "c": 1.6}, "frequency_below_which_heat_is_carried_in_100_nm_grains_cm-1": {"50%": 40, "90%": 106}, "percent_of_heat_by_the_lowest_three_branches_in_100_nm_grains": 72, "lattice_thermal_diffusivity_mm2_per_s": 1.1, "isochoric_heat_capacity_MJ_per_m3_K": 1.67, "heat_carriers": {"median_free_path_nm": 46, "median_speed_km_per_s": 2.0, "median_lifetime_ps": 20, "percent_of_heat_capacity_that_carries_half_the_heat": 0.47}, "frequency_below_which_heat_is_carried_cm-1": {"50%": 29, "90%": 92}, "percent_of_heat_by_frequency_cm-1": {"0 to 20": 26, "20 to 40": 41, "40 to 60": 15, "60 to 80": 5, "80 to 100": 7, "100 to 120": 2, "120 to 140": 1, "over 140": 4}, "percent_of_heat_by_branch": {"1": 33, "2": 25, "3": 23, "4": 2, "5": 1, "6": 1, "7 to 30": 14}, "modes_that_carry_the_most_heat": [{"branch": 3, "at": "q = (1/5, 0, −1/9)", "equivalent_wavevectors": 2, "frequency_cm-1": 24, "speed_km_per_s": 3.8, "lifetime_ps": 45, "percent_of_heat": 2.6}, {"branch": 3, "at": "q = (1/5, 1/11, −1/9)", "equivalent_wavevectors": 4, "frequency_cm-1": 28, "speed_km_per_s": 3.6, "lifetime_ps": 29, "percent_of_heat": 2.5}, {"branch": 1, "at": "q = (0, 1/11, 0)", "equivalent_wavevectors": 2, "frequency_cm-1": 9, "speed_km_per_s": 2.0, "lifetime_ps": 210, "percent_of_heat": 2.3}, {"branch": 3, "at": "q = (0, 1/11, 1/9)", "equivalent_wavevectors": 4, "frequency_cm-1": 32, "speed_km_per_s": 4.1, "lifetime_ps": 21, "percent_of_heat": 2.3}, {"branch": 1, "at": "q = (0, 0, 1/9)", "equivalent_wavevectors": 2, "frequency_cm-1": 13, "speed_km_per_s": 2.2, "lifetime_ps": 110, "percent_of_heat": 2.2}, {"branch": 1, "at": "q = (0, 1/11, 1/9)", "equivalent_wavevectors": 4, "frequency_cm-1": 16, "speed_km_per_s": 2.1, "lifetime_ps": 73, "percent_of_heat": 2.1}, {"branch": 1, "at": "q = (1/5, 0, −1/9)", "equivalent_wavevectors": 2, "frequency_cm-1": 13, "speed_km_per_s": 2.1, "lifetime_ps": 120, "percent_of_heat": 2.0}, {"branch": 3, "at": "q = (0, 1/11, 0)", "equivalent_wavevectors": 2, "frequency_cm-1": 15, "speed_km_per_s": 3.2, "lifetime_ps": 68, "percent_of_heat": 2.0}], "heat_capacity_weighted_anharmonic_linewidth_percent_of_frequency": 3.2, "that_linewidth_without_four_phonon_scattering_percent": 2.0, "cubic_forces_at_classical_thermal_displacements_percent_of_harmonic": 25, "four_phonon_percent_of_heat_carrying_phonons_scattering": 28, "tunnelling_percent_of_conductivity": 7}, "structure": {"cell": {"a": 11.568, "b": 6.802, "c": 7.22, "beta": 120.88}, "sites": [["Ga", "4a", 0, 0.061, 0], ["Ga", "4a", 0.1659, 0.4024, 0.4962], ["Se", "4a", 0.0278, 0.4108, 0.1043], ["Se", "4a", 0.209, 0.0944, 0.6601], ["S", "4a", 0.3668, 0.4253, 0.1241]], "relaxed_in": "r²SCAN", "starting_structure": "a calculated one from the Open Quantum Materials Database"}, "ground_state": {"method": "r²SCAN", "program": "dft", "energy_above_hull_meV_per_atom": 8, "magnetic_order": "none"}, "notes_on_the_results": {"notes": ["The direction of the lowest principal value lies along b.", "The conductivity would be 49% higher without four-phonon scattering, and unchanged in the relaxation-time approximation.", "Our own correction for the longest sound waves, which phono3py's mesh samples poorly, gives 14% of the conductivity.", "The grains' walls are taken to scatter every phonon. The conductivity in grains includes 0.14 W/(m K) of tunnelling, which was calculated again with the walls' scattering added to the modes' widths. The values by axis within one grain include tunnelling.", "Tunnelling isn't calculated again for the mean values without four-phonon scattering and with one isotope of each element, but is held at 0.14 W/(m K).", "By the fitted force constants, the lowest optical mode at Γ is 53 cm⁻¹, with 84% of its kinetic energy on Se (70% on Se2 and 14% on Se1) and 15% on Ga; and the lowest mode of the waves that double the cell, at q = (1/2, 1/2, 0), is 42 cm⁻¹, with 47% of its kinetic energy on Ga (24% on Ga2 and 23% on Ga1), 41% on Se (21% on Se2 and 20% on Se1) and 12% on S. A mode can be low because its atoms are heavy, so these shares needn't show which atom is held most loosely.", "A separate calculation of its harmonic spectrum, by frozen waves, found no imaginary mode at its own wavevectors."]}, "run_times": {"this_property": ["Drawing of randomly displaced supercells: 1 s on 4 vCPUs (Intel Xeon).", "r²SCAN single point, 112 runs: from 7 s (40 atoms, 2×2×2 k-mesh) to 64 s (50 atoms, 12 k-points) on 16 vCPUs, summing to 38 min.", "r²SCAN single point, 34 runs (30 atoms): from 31 s (9 k-points) to 52 s (12 k-points) on 4 vCPUs (Intel Xeon), summing to 24 min.", "r²SCAN DFPT permittivity and Born charges with their ground state (10 atoms, 4×4×4 k-mesh, further k-points of its own for the field's response): 1.8 min on 16 vCPUs (Intel Xeon).", "phono3py and FourPhonon, phonon Boltzmann transport with three-phonon scattering and randomly sampled four-phonon processes, after a fit of force constants to given forces (10 atoms, 990 three-phonon q-points): 5.8 min on 16 vCPUs (AMD EPYC).", "Together these used 14 vCPU-hours."]}}